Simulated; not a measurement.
{"formula": "UMn4P2", "space_group": "P4_2/mnm", "property": "magnetic ground state among collinear orders", "method": {"name": "r²SCAN", "program": "dft", "known_error": "On compounds of Ce, Yb and the actinides in our tests, it told rightly whether a magnet has a net moment or is an antiferromagnet in 29 of 41, and gave moments to 30 of 43 that have no magnetic order."}, "notes": ["The moments are spins alone, and a site's is that within a sphere whose radius is about 0.4 of its atom's shortest bond.", "The values with spin–orbit coupling rest on a further run, with no atom moved and the spins started along c. All the others leave it out.", "A partly filled 5f shell has several states in r²SCAN, and a calculation can end in one that is up to 0.1 eV per atom above the lowest, with another gap and another ranking of the magnetic orders. In our tests, r²SCAN's volumes for metals with moments on uranium ran from 4% too small to 7% too large.", "The moments on uranium are the spins alone, without the orbital moment, which opposes the spin and is usually as large or larger. The real moments on uranium, and their order, may be quite different, and in many such metals they vanish.", "The fillings of the 5f orbitals in these states weren't compared, so some of the difference between them may not be a coupling of the spins.", "DFT can miss strong correlation in the 5f bands of uranium, so the real states at the Fermi level may be quite different.", "r²SCAN can give a metal moments that are too large, or that the real one lacks, and can choose the wrong order.", "r²SCAN's large moments on Mn made several metals' volumes over 5% too large in our tests."], "caution": "Some of these results are doubtful; see the notes after them.", "structure": {"cell": {"a": 7.559, "c": 3.687}, "sites": [["U", "2a", 0, 0, 0], ["Mn", "8i", 0.1656, 0.5787, 0], ["P", "4f", 0.2831, 0.2831, 0]], "relaxed_in": "r²SCAN", "starting_structure": "a calculated one from the Materials Project"}, "values": {"magnetic_order": "antiferromagnetic", "kind_of_order_is_decided_in_this_method": true, "net_moment_μB_per_formula_unit": 0.0, "site_moments_μB": {"U": [2.5, -2.5], "Mn": [3.19, -3.19]}, "with_spin_orbit": {"sizes_of_spin_moments_μB": {"U": 2.35, "Mn": 3.18}}, "without_it_on_the_same_k_points": {"sizes_of_spin_moments_μB": {"U": 2.51, "Mn": 3.19}}, "list_of_orders_from_another_structure_or_filling": [{"order": "the ground state's order (spins opposed in all of the Mn–Mn pairs at 2.69 Å, none at 2.73 Å and all of the Mn–U pairs at 3.18 Å)", "energy_meV_per_magnetic_atom": -212}, {"order": "spins opposed in half of the Mn–Mn pairs at 2.69 Å, none at 2.73 Å and all of the Mn–U pairs at 3.18 Å", "energy_meV_per_magnetic_atom": -184}, {"order": "spins opposed in all of the Mn–Mn pairs at 2.69 Å, all at 2.73 Å and half of the Mn–U pairs at 3.18 Å", "energy_meV_per_magnetic_atom": -126}, {"order": "Mn opposed to U (spins opposed in none of the Mn–Mn pairs at 2.69 Å, none at 2.73 Å and all of the Mn–U pairs at 3.18 Å)", "energy_meV_per_magnetic_atom": -107}, {"order": "parallel spins (1.6 μB on U)", "energy_meV_per_magnetic_atom": 0}]}, "ground_state": {"method": "r²SCAN", "program": "dft", "energy_above_hull_meV_per_atom": 0}, "notes_on_the_results": {"notes": ["By their coarse meshes of k-points, the list's energies can be several meV off.", "The runs in the list of orders had another structure, spin state or filling of the orbitals than the ground state, so their energies don't measure the coupling of its spins.", "Spins are opposed in all of the Mn–Mn pairs at 2.69 Å and in none at 2.73 Å. The spins form alternating (001) layers, 1.8 Å apart.", "This is the lowest state found from 88 collinear starts. The list's distances and energies, per U or Mn atom, are from rougher runs with fewer k-points, on one structure close to the final one. With the two compared states relaxed and with the full k-points, this state lies 189 meV per U or Mn atom below parallel spins. The list leaves out further states, from −121 up.", "Parallel spins gain 23 meV per U or Mn atom when they are relaxed from the opposed order's symmetrised structure and larger moments. The comparison of the orders is with that state."]}}